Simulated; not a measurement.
{"formula": "LaPd2Au", "space_group": "R-3m", "property": "Bader charges", "method": {"name": "r²SCAN, with Bader's analysis of the density", "program": "our DFT code", "known_error": "In our tests on over 100 crystals, our DFT code's and VASP's mean charges of an element differed by 0.01 e in the median, and by about 0.3 e at most, in perchlorates, where our DFT code's match a calculation with all the electrons."}, "notes": ["A Bader charge is not an oxidation state: in a salt it's usually smaller, and in an alloy it also counts how the atoms share the space.", "Our own script averages the atoms' charges, and gives any maximum of the density on a bond between two like atoms of a non-metal or metalloid to those atoms.", "Electrons between the atoms, as in an electride, count as an atom's unless the density has a maximum there.", "The values leave out spin–orbit coupling."], "values": {"mean_charges_e": {"La": 1.65, "Pd": -0.52, "Au": -0.61}, "mean_basin_volumes_Å3": {"La": 21.2, "Pd": 20.3, "Au": 23.3}}, "structure": {"cell": {"a": 4.633, "c": 13.729}, "sites": [["La", "3a", 0, 0, 0], ["Pd", "6c", 0, 0, 0.2099], ["Au", "3b", 0, 0, 0.5]], "relaxed_in": "r²SCAN", "starting_structure": "a calculated one from the Alexandria database"}, "ground_state": {"method": "r²SCAN", "program": "our DFT code", "energy_above_hull_meV_per_atom": 86, "magnetic_order": "none"}, "notes_on_the_results": {"notes": ["The remaining notes are on the crystal's structure and ground state.", "Another structure of this formula, one from Alexandria in space group Pmma, lies 63 meV per atom below the crystal."]}, "run_times": {"this_property": ["Our DFT code, r²SCAN single point with Bader charges (4 atoms, 14×14×14 k-mesh): 28 s on 4 vCPUs (Intel Xeon)."]}}